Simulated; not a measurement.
{"material": "amorphous Al₄₉Si₃₂P₁₉ oxide", "nominal_atomic_percent": {"Al": 17.19, "O": 64.91, "P": 6.67, "Si": 11.23}, "how_its_cells_were_made": "The learned potential PET-MAD-S 1.6 cooled 6 melts of about 101 atoms (starting temperature 3800 to 4300 K) at 84 to 95 K/ps, with its pressure corrected to DFT's, to 45% of their starting temperature, and then to 300 K in a few ps. VASP, in r²SCAN+rVV10 without spin, then relaxed each glass's atoms and volume at 0 K. Springs kept the hot anions from pairing. So fast a quench leaves more disorder than a real glass has, and the composition may really crystallise or unmix.", "cell": "Number 5 of 6. One cell's values scatter about the glass's.", "atoms_in_the_cell": {"Al": 17, "O": 65, "P": 7, "Si": 11}, "structure": {"method": "A learned potential's quench, last relaxed in r²SCAN+rVV10 by our DFT code.", "cubic_cell_side_angstrom": 11.058, "positions_angstrom": {"Al": [[3.77, 6.95, 5.45], [3.82, 8.75, 2.78], [9.4, 5.99, 7.06], [7.97, 10.38, 10.11], [10.06, 1.7, 9.8], [1.76, 6.78, 10.34], [7.89, 1.89, 1.81], [3.61, 0.27, 8.06], [8.0, 1.52, 8.06], [4.57, 1.6, 4.19], [1.41, 10.19, 6.89], [0.92, 4.7, 8.35], [5.39, 4.14, 0.91], [6.63, 7.16, 6.49], [1.83, 2.28, 8.4], [0.04, 3.96, 10.94], [8.3, 4.34, 0.04]], "O": [[2.22, 8.92, 2.23], [2.4, 7.09, 8.72], [0.58, 2.71, 9.6], [4.55, 3.49, 10.62], [8.84, 9.88, 0.49], [5.08, 0.85, 7.2], [0.88, 3.16, 7.09], [9.81, 1.74, 7.93], [2.61, 4.12, 8.62], [9.62, 2.77, 5.57], [0.77, 3.35, 1.29], [2.25, 7.37, 6.19], [9.37, 9.53, 6.54], [6.78, 0.54, 1.55], [7.43, 3.06, 7.69], [11.0, 9.97, 1.69], [6.38, 9.88, 9.92], [3.62, 0.19, 4.58], [4.67, 1.39, 2.43], [3.81, 10.11, 9.25], [4.68, 8.2, 10.88], [2.06, 3.78, 3.52], [8.76, 6.65, 2.93], [9.0, 9.7, 8.9], [3.19, 9.96, 6.74], [5.61, 5.88, 0.43], [3.58, 5.73, 4.31], [8.24, 1.03, 9.73], [7.27, 7.53, 4.92], [0.52, 10.29, 5.42], [9.61, 6.5, 5.43], [7.46, 4.83, 9.69], [4.6, 10.91, 0.45], [6.17, 1.21, 4.94], [8.43, 2.41, 3.44], [5.25, 4.3, 8.23], [9.51, 3.14, 10.69], [9.95, 4.42, 7.72], [9.46, 7.44, 8.05], [10.71, 4.86, 3.13], [1.77, 0.58, 7.84], [4.47, 4.21, 2.34], [3.15, 6.29, 0.25], [0.54, 6.18, 7.43], [4.2, 3.15, 4.72], [3.86, 8.56, 4.54], [7.29, 8.48, 7.5], [5.14, 9.96, 2.61], [1.06, 8.22, 10.98], [7.15, 3.41, 1.09], [4.98, 6.98, 6.62], [10.71, 0.31, 10.68], [0.69, 5.35, 10.04], [9.53, 8.85, 4.12], [7.48, 0.34, 6.89], [9.48, 0.44, 4.6], [0.83, 8.73, 7.68], [10.98, 2.26, 3.59], [0.1, 7.24, 2.06], [9.42, 0.94, 1.62], [7.49, 5.67, 7.2], [5.67, 9.99, 5.78], [3.58, 1.98, 8.77], [9.61, 5.32, 0.8], [4.51, 7.31, 2.11]], "P": [[10.0, 10.8, 0.86], [1.53, 7.38, 7.5], [9.63, 1.94, 4.25], [5.31, 0.17, 1.78], [8.76, 8.76, 7.75], [6.13, 0.36, 6.2], [4.5, 6.89, 0.66]], "Si": [[4.05, 9.94, 5.38], [6.88, 4.48, 8.23], [10.06, 6.04, 2.2], [0.86, 8.56, 1.47], [3.62, 4.27, 3.7], [4.09, 3.55, 9.1], [4.87, 9.74, 10.33], [8.76, 7.38, 4.38], [0.65, 3.61, 2.85], [10.32, 3.0, 7.03], [10.04, 9.99, 5.13]]}}, "density": {"method": "The volume that VASP's r²SCAN+rVV10 gave after the learned potential's quench.", "known_error": "It was 4% from the measured density (root mean square) in 45 oxide glasses and dense films.", "g_per_cm3": 2.49}, "thermal_conductivity": {"method": "Calculated by the harmonic theory of Allen and Feldman, in r²SCAN+rVV10 without spin, by our plane-wave PAW DFT code. That relaxed the cell's atoms again at its volume, to 0.003 eV/Å, and found its force constants by perturbation theory, at 500 eV and Γ. They were interpolated to 4×4×4 wavevectors, with the long-ranged forces of the Born charges. A mode's diffusivity sums its couplings to the others by the heat flux, and we gave that sum's delta function a Gaussian's standard deviation of 1.5 meV, which is four spacings of the lower half of the modes. The modes have Bose–Einstein statistics, and the structure is frozen at every temperature. Anharmonicity, the long free paths of sound waves, any electrons' heat and a film's interfaces are left out.", "known_error": "It usually reads low, and it failed its check on films. For about 55 bulk oxide glasses at room temperature, it gave a median 0.8 of the measured value, and 0.65 to 1.1 for eight in ten. About a quarter of those were measured as diffusivities, which we multiplied by our own heat capacities. For 19 oxide and nitride films the median was 0.8 too, but that range was 0.5 to 1.6, and it predicted the changes between one laboratory's films no better than assuming none. In–Zn and In–Ga–Zn oxides read 0.45 to 0.75, and no oxide of Hf or Zr could be checked. Other temperatures are nearly unchecked, and the cold values can be much lower still, as Si₃N₄'s was at 100 K.", "at_300_k_w_per_m_k": 0.916, "along_x_y_and_z_at_300_k_w_per_m_k": [0.904, 1.06, 0.782], "by_temperature_w_per_m_k": {"100 K": 0.433, "150 K": 0.613, "200 K": 0.745, "250 K": 0.842, "300 K": 0.916, "400 K": 1.02, "500 K": 1.08, "600 K": 1.12}}, "dielectric_response": {"method": "Perturbation theory in r²SCAN+rVV10 by our DFT code, on a shifted 2×2×2 mesh, with the ions' part from the harmonic modes at Γ. One soft mode can dominate that part in a cell.", "known_error": "These weren't themselves checked against measurements. In 356 oxide cells both constants were a median 2% above those of a method in VASP, whose static constant erred by about 25% against measured oxides. That one was 1.6 to 1.8 times too high for five of nine films with much La or Zr, and only 0.4 to 0.6 of the four highest measured constants, those of Nb₂O₅, SrTa₂O₆, LaLuO₃ and a bismuth borate.", "electronic_dielectric_constant": 2.31, "static_dielectric_constant": 5.4, "mean_born_charges_e": {"Al": 2.71, "O": -1.63, "P": 3.5, "Si": 3.22}}, "run_times": ["r²SCAN+rVV10 relaxation, perturbation theory with a field and Allen–Feldman sums in our DFT code (100 atoms): 389 s on 16 vCPUs (AMD EPYC)."]}